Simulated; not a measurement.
{"formula": "Fe2NbS3", "space_group": "P2_1/m", "property": "magnetic ground state among collinear orders", "method": {"name": "r²SCAN+rVV10", "program": "dft", "known_error": "On metals of V to Ni other than oxides and halides in our tests, it told rightly whether a magnet has a net moment or is an antiferromagnet in 82 of 96, made strong magnets' net moments 14% too large on average, and gave moments to 13 of 22 that have no magnetic order. Its competing phases and elements may have used any of our builds. Put on one zero, their energies agreed within 0.13 meV per atom in nine of ten, but about one magnetic run in fifty ended in another state."}, "notes": ["The moments are spins alone, and a site's is that within a sphere whose radius is about 0.4 of its atom's shortest bond.", "A label such as Fe1 counts that element's sites, in the structure's order.", "Moments that are too large can reverse the polarisation's sign, as they do in iron.", "In our tests, without rVV10, r²SCAN made most magnetic metals' net moments too large, a few by over half. A weak moment can be several times too large, and even a large one may not be real.", "Without a U, r²SCAN+rVV10 can turn an insulating sulfide or selenide with moments into a metal, as r²SCAN did GaV₄S₈ in our tests, though most such metals had no gap in HSE06 either.", "r²SCAN puts the magnetic metals Cr, Fe and Co too low in energy beside many of their compounds, so this crystal's energy above the hull may be too high."], "caution": "Some of these results are doubtful; see the notes after them.", "values": {"magnetic_order": "ferrimagnetic", "kind_of_order_is_decided_in_this_method": false, "net_moment_μB_per_formula_unit": 4.96, "magnetisation_T": 0.53, "site_moments_μB": {"Fe1": 2.82, "Fe2": 2.67, "Nb": -0.48, "S1": 0.04, "S2": 0.05, "S3": 0.04}, "spin_polarisation_at_fermi_level_percent": -46, "list_of_orders": [{"order": "parallel spins on Fe1 and Fe2 with Nb opposed", "energy_meV_per_magnetic_atom": 0}, {"order": "spins opposed in none of the Fe1–Fe1 pairs at 2.39 Å, none of the Fe2–Fe2 pairs at 2.56 Å, none of the Fe1–Fe2 pairs at 4.14 Å and all at 5.34 Å", "energy_meV_per_magnetic_atom": 0.6}, {"order": "spins opposed in none of the Fe1–Fe1 pairs at 2.39 Å, all of the Fe2–Fe2 pairs at 2.56 Å, none of the Fe1–Fe2 pairs at 4.14 Å and none at 5.34 Å", "energy_meV_per_magnetic_atom": 66}, {"order": "spins opposed in all of the Fe1–Fe1 pairs at 2.39 Å, none of the Fe2–Fe2 pairs at 2.56 Å, none of the Fe1–Fe2 pairs at 4.14 Å and all at 5.34 Å (0.3 μB on Nb)", "energy_meV_per_magnetic_atom": 241}]}, "structure": {"cell": {"a": 6.893, "b": 3.415, "c": 9.469, "beta": 99.58}, "sites": [["Fe", "2e", 0.0556, 0.25, 0.4281], ["Fe", "2e", 0.5965, 0.25, 0.085], ["Nb", "2e", 0.2574, 0.25, 0.7092], ["S", "2e", 0.5902, 0.25, 0.8369], ["S", "2e", 0.7177, 0.25, 0.4899], ["S", "2e", 0.9278, 0.25, 0.1793]], "relaxed_in": "r²SCAN+rVV10", "starting_structure": "a guess, made by putting other elements into a known structure and scaling its cell"}, "ground_state": {"method": "r²SCAN+rVV10", "program": "dft", "energy_above_hull_meV_per_atom": 154}, "notes_on_the_results": {"notes": ["By their coarse meshes of k-points, the list's energies can be several meV off.", "The polarisation is averaged over about 0.1 eV, and is negative since it favours the minority spin.", "The magnetic order is undecided, since the lowest states are too close to rank with confidence. One of them has opposed spins and no net moment, and the values are for another.", "This is the lowest state found from 34 collinear starts. The list's distances and energies, per Fe, are from rougher runs with fewer k-points, on the structure relaxed from parallel spins. With the two compared states relaxed and with the full k-points, the best other state whose large spins aren't parallel lies 0.6 meV per Fe higher. The list leaves out further states, from +67 up."]}}